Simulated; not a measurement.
{"formula": "Ag6SiO4(SO4)", "space_group": "I4_1/amd", "property": "core-level binding energy in X-ray photoemission", "of": {"line": "Ag 3d5/2"}, "method": {"name": "HSE06 without the valence electrons' spin–orbit coupling, with a core electron taken out of one atom in a supercell of 64 atoms, and the valence electrons relaxed (ΔSCF)", "program": "dft", "known_error": "In our tests without moments, this calculation in HSE06 put 15 measured lines of elements past Ti too low by 0.4 to 2.8 eV, so only differences between one element's crystals should be set against measurements."}, "notes": ["Counted from the valence band's top, an energy tells as much of that top as of the atom's charge, and a spectrum that is counted from the Fermi level would lie higher.", "The energies are the calculation's own, with no measured line to set their scale. In the supercell, the DFT code's search for a lower state of the electrons was off. Satellites, vibrations and surfaces are left out.", "The remaining notes are on the crystal's structure and ground state.", "r²SCAN puts Cu's and Ag's filled d levels too high, so such a compound's gap is typically 0.8 to 1.5 eV too narrow, and can close."], "caution": "Some of these results are doubtful; see the notes after them.", "values": {"binding_energy_from_the_valence_band_top_eV": null, "range_over_the_sites_eV": 0.12, "counted_from": "the valence band's top"}, "structure": {"origin_choice": 2, "cell": {"a": 6.934, "c": 18.055}, "sites": [["Ag", "8e", 0, 0.25, 0.1095], ["Ag", "16f", 0.2067, 0, 0], ["Si", "4a", 0, 0.75, 0.125], ["S", "4b", 0, 0.25, 0.375], ["O", "16h", 0, 0.0543, 0.8237], ["O", "16h", 0, 0.0749, 0.4224]], "relaxed_in": "r²SCAN", "starting_structure": "a measured one from the Crystallography Open Database"}, "ground_state": {"method": "r²SCAN", "program": "dft", "energy_above_hull_meV_per_atom": 0, "magnetic_order": "none"}, "notes_on_the_results": {"notes": ["The hole leaves the supercell charged, and the permittivity with which that is corrected for couldn't be calculated. So the energies are too low, by up to about 1.5 eV in a supercell of the usual size, and aren't counted as this crystal's values. The range over the sites needs no such correction.", "These are the figures that aren't counted. Ag1 364.85 eV and Ag2 364.73 eV. Their mean over the atoms is 364.77 eV. The same calculation in plain r²SCAN gives a mean of 367.53 eV. Part of that difference is the core's own, and alike in all of the element's crystals."]}, "run_times": {"this_property": ["HSE06 single point (32 atoms, 32 k-points): 51 s on 16 vCPUs (AMD EPYC).", "HSE06 ΔSCF core-level binding energy from a ground state and a spin-polarised core-hole run, 2 runs (64 atoms, 16 k-points): 43 to 58 min each on 32 vCPUs (Intel Xeon).", "r²SCAN single point (32 atoms, 32 k-points): 17 s on 4 vCPUs (AMD EPYC).", "r²SCAN ΔSCF core-level binding energy from a ground state and a spin-polarised core-hole run, 2 runs (64 atoms, 16 k-points): 1.7 to 5.0 min each on 16 vCPUs.", "Together these used 56 vCPU-hours."]}}